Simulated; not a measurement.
{"formula": "Ca2ZnAl", "space_group": "P4/mmm", "property": "relaxed structure and formation energy", "method": {"name": "r²SCAN", "program": "dft", "known_error": "On alloys and other crystals with few anions or none in our tests, it missed measured formation enthalpies by 0.05 eV per atom and volumes by 1.5% on average. Its competing phases and elements may have used any of our builds. Put on one zero, their energies agreed within 0.13 meV per atom in nine of ten, but about one magnetic run in fifty ended in another state."}, "notes": ["A learned potential took the relaxation's first steps, and DFT finished it. No distortion of lower symmetry was looked for, except any that an order of spins or orbitals brings, so the crystal may be unstable against one.", "The hull is built from a list of measured and predicted phases of these elements, in the same method. Most of those were relaxed by a learned potential and then loosely by DFT, which in a few left the potential's cell as it was.", "The states at the Fermi level are averaged over about 0.1 eV.", "The formation energy is relative to fcc Ca, hcp Zn and fcc Al."], "structure": {"cell": {"a": 5.278, "c": 3.618}, "sites": [["Ca", "2e", 0, 0.5, 0.5], ["Zn", "1a", 0, 0, 0], ["Al", "1c", 0.5, 0.5, 0]], "relaxed_in": "r²SCAN", "before_relaxation": {"source": "a calculated one from the Alexandria database", "space_group": "P4/mmm", "cell": {"a": 5.291, "c": 3.637}, "sites": [["Ca", "2e", 0, 0.5, 0.5], ["Zn", "1a", 0, 0, 0], ["Al", "1c", 0.5, 0.5, 0]]}}, "values": {"formation_energy_eV_per_atom": -0.222, "energy_above_hull_meV_per_atom": 63, "cohesive_energy_eV_per_atom": 2.53, "band_gap_eV": 0.0, "states_at_fermi_level_per_eV_per_atom": 0.41, "unenhanced_sommerfeld_coefficient_mJ_per_K2_per_mol_of_atoms": 0.97, "density_g_per_cm3": 2.84, "volume_Å3_per_atom": 25.19, "magnetic_order": "none", "dimensions_of_bonding": 3, "is_polar": false, "nearest_neighbours_Å": {"Ca–Al": 3.2, "Ca–Zn": 3.2}, "neighbours": {"Ca": "4 Zn at 3.20 Å, 4 Al at 3.20 Å and 6 Ca (2 at 3.62 and 4 at 3.73 Å)", "Zn": "8 Ca at 3.20 Å", "Al": "8 Ca at 3.20 Å"}, "shortest_distances_of_other_pairs_Å": {"Zn–Zn": 3.62, "Al–Al": 3.62, "Zn–Al": 3.73}, "lowest_mixture_of_other_formulas": [{"formula": "Ca2Zn2Al", "space_group": "Immm", "share_of_atoms": 0.625, "formation_energy_eV_per_atom": -0.328, "structure_is_by_analogy": true}, {"formula": "Ca8Al3", "space_group": "P-1", "share_of_atoms": 0.295, "formation_energy_eV_per_atom": -0.185, "structure_is_from": "the Materials Project"}, {"formula": "Ca4Al5", "space_group": "P6_3/mmc", "share_of_atoms": 0.08, "formation_energy_eV_per_atom": -0.315, "structure_is_by_analogy": true}], "energy_above_that_mixture_meV_per_atom": 63}, "notes_on_the_results": {"notes": ["Another structure of this formula, one from Alexandria in space group Amm2, lies 20 meV per atom below the crystal. That structure has a formation energy of −0.242 eV per atom and 26.6 Å³ per atom, and is listed with 4 atoms in its primitive cell. On its own mesh of k-points, that structure's gap is zero in r²SCAN.", "No lower state came from starting with parallel or opposed spins."]}, "run_times": {"relaxation_and_ground_state": ["The learned potential PET-MAD, first guess at the structure, which DFT may not use (4 atoms): 9 s on 4 vCPUs (Intel Xeon).", "r²SCAN single point, 10 runs: from 7 s (4 atoms, 300 k-points, light settings) to 19 s (8 atoms, 160 k-points, spin-polarised, light settings) on 4 vCPUs (Intel Xeon), summing to 1.8 min.", "r²SCAN relaxation (4 atoms, 350 k-points, 4 steps): 12 s on 4 vCPUs (Intel Xeon).", "r²SCAN relaxation (4 atoms, 2,106 k-points, 4 steps): 9 s on 16 vCPUs (Intel Xeon).", "r²SCAN single point with band energies (4 atoms, 432 k-points, bands at 213 k-points): 11 s on 4 vCPUs (Intel Xeon).", "Together these used 12 vCPU-minutes."]}}